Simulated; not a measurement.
{"formula": "La6Ga2Sn", "space_group": "Immm", "property": "magnetic moments under pressure", "method": {"name": "r²SCAN, from cells of slightly less and more volume with the shape and atoms relaxed, at 0 K", "program": "dft", "known_error": "In our tests of r²SCAN on three strongly magnetic metals, the net moment's fall with pressure was within 12% of the measured one in two of them, but three times too small in YFe₂, and in 29 crystals whose d ln m/d ln V was 1 or more, another meta-GGA found no magnetic order in half, and typically differed by a factor of two in the rest."}, "notes": ["The values leave out spin–orbit coupling."], "caution": "The crystal's structure or ground state is in some doubt; see the notes after the results.", "structure": {"cell": {"a": 10.097, "b": 10.525, "c": 11.046}, "sites": [["La", "8l", 0, 0.2979, 0.2341], ["La", "8m", 0.2067, 0, 0.1754], ["La", "8n", 0.2775, 0.3198, 0], ["Ga", "4g", 0, 0.1297, 0], ["Ga", "4i", 0, 0, 0.3831], ["Sn", "2b", 0, 0.5, 0.5], ["Sn", "2d", 0.5, 0, 0.5]], "relaxed_in": "r²SCAN", "starting_structure": "a calculated one from the Alexandria database"}, "values": {"log_moment_slope_with_log_volume": -6.85, "hydrostatic_bulk_modulus_GPa": 36.9}, "ground_state": {"method": "r²SCAN", "program": "dft", "energy_above_hull_meV_per_atom": 55, "magnetic_order": "ferromagnetic", "kind_of_order_is_decided_in_this_method": false}, "notes_on_the_results": {"notes": ["With 2% less and more volume (steps of 0.02 in ln V), and the shape and atoms relaxed, in the same magnetic order, the pressure changes by +0.76 and −0.72 GPa, which is a bulk modulus of 36.9 GPa. Each 1% of volume changes a by 0.23%, b by 0.41% and c by 0.36%.", "The integral of the spin density's size, which is 0.09 μB per atom, changes by +13.18% when squeezed and by −14.23% when stretched, so d ln m/d ln V is −6.85. The net moment changes by +0.101 and −0.100 μB per formula unit.", "The remaining notes are on the crystal's structure and ground state.", "The magnetic order is undecided, since the lowest states are too close to rank with confidence. DFT often gives a metal weak moments that the real one lacks, so this one's may not be real."]}, "run_times": {"this_property": ["r²SCAN relaxation in a fixed cell, 8 runs (18 atoms, 192 k-points, spin-polarised): from 2.3 min (1 step) to 17 min (6 steps) on 16 vCPUs (Intel Xeon), summing to 56 min."]}}